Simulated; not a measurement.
{"formula": "Cs2CuNbSe4", "space_group": "Fddd", "property": "relaxed structure and ground state", "method": {"name": "BEEF-vdW", "program": "VASP 6.6.1", "in_general": "The crystal is relaxed with density functional theory in VASP, a plane-wave PAW code, using BEEF-vdW, a nonlocal van der Waals functional that was trained on molecules, solids and surfaces, with spin. DFT starts from a learned potential's guess (PET-MAD or PET-OMat) where that lies near the starting structure, and from the starting structure too where the guess goes far. A few collinear magnetic orders are tried wherever a moment survives, and the relaxation keeps the starting symmetry unless such an order lowers it. All this is at 0 K, for perfectly ordered crystals, without zero-point energy, spin–orbit coupling or a Hubbard U. VASP gives the energies, forces and stresses, and our own optimiser moves the atoms and the cell, with the stress corrected for the finite cutoff."}, "values": {"volume_Å3_per_atom": 36.56, "density_g_per_cm3": 4.19, "formation_energy_eV_per_atom": -1.03, "band_gap_eV": 1.68, "least_direct_gap_eV": 1.96, "magnetic_order": "none"}, "structure": {"origin_choice": 2, "cell": {"a": 5.88, "b": 15.079, "c": 26.385}, "sites": [["Cs", "16g", 0.125, 0.125, 0.4474], ["Cu", "8a", 0.125, 0.125, 0.125], ["Nb", "8b", 0.125, 0.125, 0.625], ["Se", "32h", 0.1166, 0.282, 0.928]], "relaxed_in": "BEEF-vdW", "starting_structure": "a measured one from the Crystallography Open Database", "before_relaxation": {"space_group": "Fddd", "origin_choice": 2, "cell": {"a": 5.804, "b": 14.486, "c": 25.418}, "sites": [["Cs", "16g", 0.125, 0.125, 0.4469], ["Cu", "8a", 0.125, 0.125, 0.125], ["Nb", "8b", 0.125, 0.125, 0.625], ["Se", "32h", 0.1181, 0.2796, 0.9292]]}}, "measured": ["Measured at 293 K: a = 5.804 Å, b = 14.486 Å and c = 25.418 Å (Rumpf et al., European Journal of Solid State and Inorganic Chemistry 34, 1187, 1997; COD 4030903). The relaxed volume is 9.5% larger. In the measured cell, the relaxed fractional coordinates put every atom within 0.05 Å of its measured place."], "notes_on_the_results": {"notes": ["Relaxed Cs₂CuNbSe₄: space group Fddd, 16 atoms in the primitive cell, 36.56 Å³ per atom, 4.19 g/cm³", "Neighbours: Cs has 8 Se (2 at 3.77, 4 at 3.85 and 2 at 4.07 Å). Cu has 4 Se at 2.50 Å and 2 Nb at 2.94 Å [CuSe₄ tetrahedron, angles 105 to 112°]. Nb has 4 Se at 2.44 Å and 2 Cu at 2.94 Å [NbSe₄ tetrahedron]. Se has 1 Nb at 2.44 Å, 1 Cu at 2.50 Å (Nb–Se–Cu 73°) and 4 Cs (1 at 3.77, 2 at 3.85 and 1 at 4.07 Å).", "Formation energy: −1.030 eV per atom, from bcc Cs (space group Im-3m), fcc Cu (space group Fm-3m), bcc Nb (space group Im-3m) and trigonal Se (space group P3_121).", "Magnetism: no moments survive from a start with parallel spins.", "Band gap (BEEF-vdW): 1.68 eV, indirect, from a point near k = (0.53, 0.1, 0.98) to Γ. The least direct gap is 1.96 eV, at a point near k = (0.47, 0, 0). Here k is in the reciprocal axes of the conventional cell."]}, "run_times": {"this_calculation": ["VASP, BEEF-vdW single point (16 atoms, 12 k-points, spin-polarised, light settings): 2.2 min on 32 vCPUs (AMD EPYC).", "The learned potential PET-OMat, finite-difference Hessian to precondition DFT's relaxation, 2 runs (16 atoms): 9 to 10 s each on 4 vCPUs (AMD EPYC).", "VASP, BEEF-vdW relaxation, 2 runs (16 atoms): 3.3 min (12 k-points, 4 steps) and 4.5 min (40 k-points, 3 steps) on 32 vCPUs (Intel Xeon).", "VASP, BEEF-vdW single point with band energies (16 atoms, 20 k-points, bands at 108 k-points): 5.7 min on 32 vCPUs (Intel Xeon).", "Together these used 8.4 vCPU-hours."]}}